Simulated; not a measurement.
{"formula": "Sr3CoTi2O9", "space_group": "P-3m1", "property": "band gap and magnetic moments under pressure", "method": {"name": "r²SCAN+U (U = 2.3 eV on Co and 1.4 eV on Ti), from cells of slightly less and more volume with the shape and atoms relaxed, at 0 K", "program": "dft", "known_error": "In our tests of r²SCAN on nine mostly stiff crystals without moments, the gap's dE/d ln V was on average 1.0 eV from the measured one and its dE/dP 7 meV per GPa, though a soft crystal's error per GPa can be many times that, and those tests say nothing of a magnet's slopes."}, "notes": ["The remaining notes are on the crystal's structure and ground state.", "In our tests on oxides, the gap in r²SCAN with a U missed measured ones by 0.5 eV on average, and was about as often too wide as too narrow.", "r²SCAN+U can choose the wrong magnetic order, or give one to a crystal that really has none."], "caution": "Some of these results are doubtful; see the notes after them.", "structure": {"cell": {"a": 5.451, "c": 6.68}, "sites": [["Sr", "1a", 0, 0, 0], ["Sr", "2d", "1/3", "2/3", 0.3374], ["Co", "1b", 0, 0, 0.5], ["Ti", "2d", "1/3", "2/3", 0.829], ["O", "3e", 0.5, 0, 0], ["O", "6i", 0.1631, 0.8369, 0.6624]], "relaxed_in": "r²SCAN+U (U = 2.3 eV on Co and 1.4 eV on Ti)", "starting_structure": "a calculated one from the Alexandria database"}, "values": {"gap_slope_with_pressure_meV_per_GPa": null, "gap_slope_with_log_volume_eV": null, "least_direct_gap_slope_with_log_volume_eV": 0.52, "log_moment_slope_with_log_volume": 2.08, "hydrostatic_bulk_modulus_GPa": 185}, "ground_state": {"method": "r²SCAN+U", "program": "dft", "energy_above_hull_meV_per_atom": 24, "band_gap_eV": 1.18, "magnetic_order": "antiferromagnetic"}, "notes_on_the_results": {"notes": ["With 2% less and more volume (steps of 0.02 in ln V), and the shape and atoms relaxed, in the same magnetic order, the pressure changes by +3.86 and −3.52 GPa, which is a bulk modulus of 185 GPa. Each 1% of volume changes a by 0.33% and c by 0.34%.", "The r²SCAN+U gap changes by −13 meV when squeezed and by −15 meV when stretched. Those make no single slope. The squeezed side alone gives a dE/d ln V of 0.66 eV and the stretched side −0.75, and neither counts as a result.", "The least direct gap changes by −9 meV when squeezed and by +12 meV when stretched, so its dE/d ln V is 0.52 eV and its dE/dP is −2.8 meV per GPa.", "The integral of the spin density's size, which is 0.10 μB per atom, changes by −3.76% when squeezed and by +4.58% when stretched, so d ln m/d ln V is 2.08.", "A slope of under 1 eV in the volume is within the method's error, so even its sign is unsure."]}, "run_times": {"this_property": ["r²SCAN+U relaxation in a fixed cell, 9 runs (30 atoms, 120 k-points, spin-polarised): from 2.6 min (4 steps) to 3.7 min (5 steps) on 16 vCPUs (AMD EPYC), summing to 28 min.", "r²SCAN+U single point with band energies, 3 runs (30 atoms, 120 k-points, bands at 37 k-points, spin-polarised): 46 to 60 s each on 16 vCPUs (AMD EPYC), summing to 2.6 min.", "Together these used 8.0 vCPU-hours."]}}